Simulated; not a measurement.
{"formula": "BaMoN3", "space_group": "C2/m", "property": "spin–orbit splittings at the band edges", "method": {"name": "r²SCAN with spin–orbit coupling", "program": "dft", "known_error": "In our tests on 11 semiconductors with no atom heavier than tellurium, r²SCAN's split-off energies were typically 5% under the measured ones (in Carrier and Wei, arXiv:cond-mat/0403409), while its gaps are usually too narrow, and its spin splittings have had only one test against measurement (Sakano et al., arXiv:1205.3005)."}, "notes": ["The bands, and so the gap, were made self-consistent with spin–orbit coupling, with no atom moved.", "The crystal has an inversion, which with time reversal keeps every level twofold, so no band's spins are split.", "Coordinates of k are in the reciprocal axes of the conventional cell."], "structure": {"cell": {"a": 13.652, "b": 3.895, "c": 6.54, "beta": 105.31}, "sites": [["Ba", "4i", 0.1051, 0, 0.3149], ["Mo", "4i", 0.3388, 0, 0.1214], ["N", "4i", 0.1886, 0, 0.9846], ["N", "4i", 0.3534, 0, 0.3976], ["N", "4i", 0.4705, 0, 0.0646]], "relaxed_in": "r²SCAN", "starting_structure": "a calculated one from the Alexandria database"}, "values": {"r²SCAN_gap_without_the_coupling_eV": 0.68, "r²SCAN_gap_with_the_coupling_eV": 0.68, "valence_top_at": "near k = (0.36, 0, −0.1)", "conduction_bottom_at": "near k = (0.4, 0, 0.2)", "valence_spin_splitting_meV": 0, "valence_spin_splitting_coefficient_α_eV_Å": 0, "conduction_spin_splitting_meV": 0, "conduction_spin_splitting_coefficient_α_eV_Å": 0}, "ground_state": {"method": "r²SCAN", "program": "dft", "energy_above_hull_meV_per_atom": 68, "magnetic_order": "none"}, "notes_on_the_results": {"notes": ["Without the coupling, neither edge is a threefold level that lies clear of the other bands, so no split-off energy is given.", "The remaining notes are on the crystal's structure and ground state.", "At its size, the gap in r²SCAN is typically 20 to 40% too narrow, by our tests, and can be under half the real one."]}, "run_times": {"this_property": ["r²SCAN+SOC single point with band energies (10 atoms, 96 k-points, with a search for the band edges over many further k-points): 14 s on 16 vCPUs (AMD EPYC)."]}}